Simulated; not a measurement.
{"formula": "MgMnSnF6", "space_group": "P312", "property": "relaxed structure and formation energy", "method": {"name": "r²SCAN+U (U = 1.7 eV on Mn)", "program": "dft", "known_error": "On oxides and halides with a U in our tests, it missed measured formation enthalpies by 0.03 eV per atom and volumes by 1% on average. Its competing phases and elements may have used any of our builds. Put on one zero, their energies agreed within 0.13 meV per atom in nine of ten, but about one magnetic run in fifty ended in another state."}, "notes": ["A learned potential took the relaxation's first steps, and DFT finished it. No distortion of lower symmetry was looked for, except any that an order of spins or orbitals brings, so the crystal may be unstable against one.", "The values with spin–orbit coupling rest on a further run, with no atom moved and the spins started along c. All the others leave it out.", "The hull is built from a list of measured and predicted phases of these elements, in the same method. Most of those were relaxed by a learned potential and then loosely by DFT, which in a few left the potential's cell as it was.", "The energies of the metals with a U, and of O₂, F₂ and Cl₂, each have a shift that is fitted to measured formation enthalpies.", "In our tests on fluorides of Cr and Co, the method favoured the metal's higher valence by about 0.2 eV per metal atom, which bears on the energy above the hull.", "Through its 6 F, Mg shares edges with 3 Mn, and corners with 6 Sn. Through its 6 F, Mn shares edges with 3 Mg, and corners with 6 Sn. Through its 6 F, Sn shares corners with 6 Mg and 6 Mn.", "The formation energy is relative to hcp Mg, Mn's fitted energy, grey Sn and F₂'s fitted energy.", "Our list of phases has no other structure of this formula, so none was compared.", "In our tests on five chlorides and bromides, the gap in r²SCAN with a U was up to 1.5 eV too narrow. We have tested no fluoride, whose gap may be several eV too narrow.", "r²SCAN+U can choose the wrong magnetic order, or give one to a crystal that really has none."], "caution": "Some of these results are doubtful; see the notes after them.", "structure": {"cell": {"a": 5.43, "c": 5.032}, "sites": [["Mg", "1a", 0, 0, 0], ["Mn", "1c", "1/3", "2/3", 0], ["Sn", "1f", "2/3", "1/3", 0.5], ["F", "6l", 0.0189, 0.3161, 0.7831]], "relaxed_in": "r²SCAN+U (U = 1.7 eV on Mn)", "before_relaxation": {"source": "a calculated one from the Alexandria database", "space_group": "P312", "cell": {"a": 5.503, "c": 5.097}, "sites": [["Mg", "1a", 0, 0, 0], ["Mn", "1c", "1/3", "2/3", 0], ["Sn", "1f", "2/3", "1/3", 0.5], ["F", "6l", 0.0178, 0.3169, 0.7833]]}}, "values": {"formation_energy_eV_per_atom": -3.004, "energy_above_hull_meV_per_atom": 70, "band_gap_eV": 3.55, "gap_is_direct": false, "least_direct_gap_eV": 4.0, "density_g_per_cm3": 4.03, "volume_Å3_per_atom": 14.28, "magnetic_order": "ferromagnetic", "kind_of_order_is_decided_in_this_method": false, "net_moment_μB_per_formula_unit": 5.0, "formation_energy_with_spin_orbit_eV_per_atom": -3.0, "band_gap_with_spin_orbit_eV": 3.51, "dimensions_of_bonding": 3, "is_polar": false, "nearest_neighbours_Å": {"Mg–F": 1.99, "Mn–F": 2.12, "Sn–F": 2.42}, "neighbours": {"Mg": "6 F at 1.99 Å [MgF₆ octahedron, angles 84 to 93°]", "Mn": "6 F at 2.12 Å [MnF₆ octahedron, angles 78 to 96°]", "Sn": "6 F at 2.42 Å [SnF₆ octahedron]", "F": "1 Mg at 1.99 Å, 1 Mn at 2.12 Å and 1 Sn at 2.42 Å"}, "shortest_distances_of_other_pairs_Å": {"Mg–Mn": 3.14}, "lowest_mixture_of_other_formulas": [{"formula": "MgF2", "space_group": "P4_2/mnm", "share_of_atoms": 0.333, "formation_energy_eV_per_atom": -3.849, "structure_is_from": "the Materials Project"}, {"formula": "MnF2", "space_group": "P4_2/mnm", "share_of_atoms": 0.333, "formation_energy_eV_per_atom": -2.953, "structure_is_from": "the Materials Project"}, {"formula": "SnF2", "space_group": "Pbcn", "share_of_atoms": 0.333, "formation_energy_eV_per_atom": -2.42, "structure_is_from": "our own calculations"}], "energy_above_that_mixture_meV_per_atom": 70}, "notes_on_the_results": {"notes": ["Another state ties with parallel spins, which are shown by convention.", "The lowest orders that were compared lie within 1 meV per magnetic atom of each other, so in this method the crystal would order only below about 10 K, if at all, unless other pairs of spins couple more strongly.", "The SnF₂ in the mixture lies 4 meV per atom below a measured form, which is in space group C2/c (COD 1523455).", "The magnetic order is undecided, since the lowest states are too close to rank with confidence.", "The gap depends on the order: in r²SCAN+U and on the same k-points, another state, with opposed spins and no net moment, has a gap that is 0.28 eV wider.", "Occupations of the d shells' natural orbitals, out of 1 for each spin, with U = 1.7 eV on Mn: Mn, majority 1.00 × 3, 0.99 × 2 and minority 0.07 × 2, 0.02 × 3.", "The band gap is indirect, from a point near k = (0.34, 0.32, 0.25) to A. Both edges of the gap belong to the majority spin. The least direct gap within one spin lies at A. Here k is in the reciprocal axes of the conventional cell."]}, "run_times": {"relaxation_and_ground_state": ["The learned potential PET-OMat, first guess at the structure, which DFT may not use (9 atoms): 8 s on 4 vCPUs (AMD EPYC).", "r²SCAN+U single point, 8 runs (spin-polarised): from 9 s (9 atoms, 81 k-points, light settings) to 24 s (18 atoms, 48 k-points, light settings) on 4 vCPUs (AMD EPYC), summing to 1.8 min.", "r²SCAN+U single point (36 atoms, 48 k-points, spin-polarised, light settings): 20 s on 16 vCPUs (AMD EPYC).", "r²SCAN+U relaxation (9 atoms, 81 k-points, spin-polarised, 7 steps): 29 s on 4 vCPUs (AMD EPYC).", "r²SCAN+U relaxation, 2 runs (spin-polarised, 2 steps): 9 s (9 atoms, 392 k-points) and 16 s (18 atoms, 196 k-points) on 16 vCPUs (AMD EPYC).", "r²SCAN+U single point with band energies (9 atoms, 392 k-points, bands at 67 k-points, spin-polarised): 13 s on 16 vCPUs (AMD EPYC).", "r²SCAN+U single point with band energies, 3 runs (9 atoms, spin-polarised): from 11 s (4×4×4 k-mesh, bands at 13 k-points) to 24 s (392 k-points, bands at 21 k-points) on 4 vCPUs (AMD EPYC), summing to 59 s.", "r²SCAN+U+SOC single point with band energies (9 atoms, 4×4×4 k-mesh, bands at 13 k-points): 65 s on 4 vCPUs (AMD EPYC).", "Together these used 33 vCPU-minutes."]}}